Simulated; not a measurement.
{"formula": "BaRh2Ge2", "space_group": "I4/mmm", "property": "Raman spectrum", "method": {"name": "harmonic modes at Γ, from force constants by perturbation theory in r²SCAN", "program": "The DFT code, with our own scripts for the modes and their symmetries", "known_error": "In our tests on 8 metals, half of 23 measured Raman lines were met within 2.1%, but three were 13 to 15% off."}, "notes": ["Only a few kinds of bond are examined in naming a mode's motion, so it may also stretch others.", "The lines' areas aren't calculated.", "The k-points can move a metal's low modes far: in our tests a denser mesh raised one by half in one metal, and made a large imaginary one real in another."], "caution": "Some of these results are doubtful; see the notes after them.", "values": {"lines_allowed_by_symmetry": 4, "strongest_line_cm-1": null, "strongest_line_percent_of_area": null, "strongest_line_efficiency_1e-9_per_cm_per_sr": null, "total_efficiency_1e-9_per_cm_per_sr": null, "lines": [{"frequency_cm-1": 138, "symmetry": "Eg", "kinetic_energy_and_motion": "Ge 61%, Rh 39%"}, {"frequency_cm-1": 154, "symmetry": "B1g", "kinetic_energy_and_motion": "Rh 100%"}, {"frequency_cm-1": 217, "symmetry": "A1g", "kinetic_energy_and_motion": "Ge 100%"}, {"frequency_cm-1": 263, "symmetry": "Eg", "kinetic_energy_and_motion": "Rh 61%, Ge 39%; stretches Rh–Ge"}], "optical_modes_by_where_symmetry_allows_them": {"Raman": "A1g + B1g + 2Eg", "infrared": "2A2u + 2Eu"}}, "structure": {"cell": {"a": 4.186, "c": 12.213}, "sites": [["Ba", "2a", 0, 0, 0], ["Rh", "4d", 0, 0.5, 0.25], ["Ge", "4e", 0, 0, 0.3513]], "relaxed_in": "r²SCAN", "starting_structure": "a calculated one from the Materials Project"}, "ground_state": {"method": "r²SCAN", "program": "dft", "energy_above_hull_meV_per_atom": 0, "magnetic_order": "none"}, "notes_on_the_results": {"notes": ["In r²SCAN the crystal has no gap, so any laser would be in resonance.", "A separate calculation of its harmonic spectrum, by frozen waves, found no imaginary mode at its own wavevectors.", "The remaining notes are on the crystal's structure and ground state.", "Learned potentials relaxed some other structures of this formula and put them higher, and DFT didn't calculate them, so one may still be lower."]}, "run_times": {"this_property": ["r²SCAN DFPT Γ-point phonons with their ground state (5 atoms, 800 k-points): 2.0 min on 16 vCPUs (AMD EPYC)."]}}